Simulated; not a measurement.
{"formula": "CrMnGa", "space_group": "I4mm", "property": "magnetic ordering temperature, exchange couplings and magnons", "method": {"name": "r²SCAN linear response, with a classical Monte Carlo", "program": "The DFT code and UppASD 6.0.2"}, "notes": ["The spins are turned slightly, with all the electrons free to relax, and the energy is mapped on E = −Σ J e·e over pairs of unit vectors, so a positive J favours parallel spins.", "The model leaves out anisotropy, which can hold a collinear order against a small gain.", "The Curie–Weiss temperature is much rougher than an ordering temperature, and can have the wrong sign where couplings compete.", "A coupling's neighbours are the number of such pairs that an atom of its first site has, on average.", "The remaining notes are on the crystal's structure and ground state.", "r²SCAN puts the magnetic metals Cr, Fe and Co too low in energy beside many of their compounds, so one that has been made can seem unstable, most of all where that element is among its competing phases.", "r²SCAN can give a metal moments that are too large, or that the real one lacks, and can choose the wrong order.", "r²SCAN's large moments on Cr or Mn made several metals' volumes over 5% too large in our tests."], "caution": "Some of these results are doubtful; see the notes after them.", "structure": {"cell": {"a": 3.14, "c": 8.69}, "sites": [["Cr", "2a", 0, 0, 0], ["Mn", "2a", 0, 0, 0.3407], ["Ga", "2a", 0, 0, 0.6731]], "relaxed_in": "r²SCAN", "starting_structure": "a calculated one from the Alexandria database"}, "values": {"neel_temperature_K": null, "mean_field_temperature_K": null, "curie_weiss_temperature_K": -2810, "model_keeps_the_order": false, "magnon_bandwidth_meV": null, "mean_spins_with_what_they_induce_μB": {"Cr": 3.27, "Mn": 3.42}, "chief_couplings": [{"pair": "Cr–Mn", "distance_Å": 2.62, "neighbours": 4, "spins": "opposed", "J_meV": -88.4}, {"pair": "Cr–Mn", "distance_Å": 2.96, "neighbours": 1, "spins": "parallel", "J_meV": -129.8}, {"pair": "Cr–Mn", "distance_Å": 4.32, "neighbours": 4, "spins": "parallel", "J_meV": 19.6}, {"pair": "Cr–Mn", "distance_Å": 5.15, "neighbours": 8, "spins": "opposed", "J_meV": -9.5}, {"pair": "Cr–Cr", "distance_Å": 3.14, "neighbours": 4, "spins": "parallel", "J_meV": -83.4}, {"pair": "Cr–Cr", "distance_Å": 4.88, "neighbours": 8, "spins": "opposed", "J_meV": -16.0}, {"pair": "Mn–Mn", "distance_Å": 3.14, "neighbours": 4, "spins": "parallel", "J_meV": -4.2}, {"pair": "Mn–Mn", "distance_Å": 4.88, "neighbours": 8, "spins": "opposed", "J_meV": -15.8}]}, "ground_state": {"method": "r²SCAN", "program": "dft", "energy_above_hull_meV_per_atom": 45, "magnetic_order": "antiferromagnetic"}, "notes_on_the_results": {"notes": ["In this calculation it is a metal.", "All of one atom's couplings add up to: Cr +148, Mn +377 meV. In such a sum each counts as positive where it favours this order. The model fades them out between 12 and 24 Å, and each sum is of the faded ones, though the chief couplings are given whole. In the model, parallel spins lie 498 meV per spin above this order, with the structure held.", "Cooled in UppASD, the model ends in another collinear order, 110 meV per spin below this order. That gain is 45.7% of the cooled state's energy. In that state the Cr–Mn pairs at 2.62 Å that are opposed in this order have a mean cosine of 0.00, and the Cr–Cr pairs at 3.14 Å that are parallel in this order have a mean cosine of −1.00.", "In a classical Monte Carlo (UppASD) the cooled state orders at 1430 K, against 2070 K in mean field. Since that state isn't the collinear order that was calculated, neither of its temperatures is given as a value. Couplings from small turns may not hold so far from the calculated order, so they suggest only that turning some spins would lower it.", "The response is on a k-mesh of 1,024 points, with a smearing of 0.1 eV.", "A metal's distant couplings converge slowly. In our test on 142 metals of up to 16 atoms, by the force theorem, a k-mesh 1.5 times as fine, with the couplings faded out by 36 Å, changed the mean-field temperature by a median 1%. It changed those stiffnesses and magnon speeds that we would give as values by a median 3%, and one in ten by over 14%, and it reversed the order's stability against small turns in 9 of the metals."]}, "run_times": {"this_property": ["r²SCAN single point (6 atoms, 243 k-points, spin-polarised, light settings): 9 s on 4 vCPUs (AMD EPYC).", "r²SCAN single point with exchange couplings (6 atoms, 1,024 k-points, spin-polarised): 11 min on 8 vCPUs (Intel Xeon).", "UppASD, classical Heisenberg Monte Carlo temperature scan with the model's ground state (4 spins and 5,356 couplings per cell, supercells of some thousands of spins): 14 min on 4 vCPUs (AMD EPYC).", "Together these used 2.4 vCPU-hours."]}}